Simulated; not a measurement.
{"property": "energy of a planar fault", "host": "GaAs", "host_structure": "zinc-blende", "fault": "antiphase boundary on (1 1 0)", "series": ["The antiphase boundary on (1 1 0) in zinc-blende crystals", "Planar faults in zinc-blende GaAs"], "definition": "The energy is the excess over the perfect crystal, for each unit of the fault's area. The two elements change places across the boundary, so that as built like atoms bond, as many of each. As it relaxed, its two sides moved 0.3 Å sideways from the ideal structure's.", "method": "r²SCAN, with plane waves and PAW, in a periodic cell of 60 atoms with no vacuum, and two boundaries in its 60 Å. The learned potential PET-MAD relaxed 4 shaken starts, and 4 in cells doubled in the plane. r²SCAN relaxed the ideal structure, the potential's lowest and a shake of the best, with the atoms and the cell's third vector free. No atom was added or removed. The plane waves faded out smoothly about a cutoff of 390 eV, with Gaussian smearing of 0.01 eV, and energies are taken to zero width. It was relaxed on 7×5×1 k-points, and its energy is on 12×8×1. The DFT code's search for lower electronic states ran on each final structure, and included magnetic ones. HSE06, PBEsol and LDA repeated it as single points on r²SCAN's structures, at 300, 300 and 300 eV. The structures were scaled by 0.999 for PBEsol and 0.989 for LDA, which brings the pure host to that functional's own volume. HSE06 took the coarser mesh, and its energies add r²SCAN's change from that to the finer one. TASK gave band edges alone. There is no spin–orbit coupling, and no vibration or temperature. Neighbours are listed out to 2.99 Å, or to 1.22 times the nearest one's distance if that is more.", "known_errors": "Boundaries of this sort haven't been checked against measurements. Cells half as long again moved 14 faults' energies by 1.2 mJ/m² (0.5%) on average, and at most by 9 (2.5%). A search with about three times the starts changed none of 19 boundaries drawn at random.", "fault_energy_mJ_per_m2": {"r2SCAN": 489, "HSE06": 498, "PBEsol": 421, "LDA": 432}, "agreement": "The methods agree on the sign. They span 77, or 17% of their mean size.", "band_edges": {"about": "These are one-electron levels of the repeated cell, with no exciton. Each shift is from the perfect crystal's edge, aligned by the atoms' potentials midway between faults, and a narrowing over the gap means that the bands overlap. r²SCAN looked for the edges at the crystal's valleys and along lines of the plane's zone, and the other functionals took its best k-points, which are in the cell's first two reciprocal vectors. A share is a level's within 4 Å of a fault's middle, where 27% of the atoms lie. A level that the fault binds weakly or repels depends on the faults' spacing. A shift away from the gap comes from the repetition, and a lone fault has none. Against 12 measured falls of an exciton's energy at stacking faults, HSE06's narrowing had a median error of 23% (0.03 eV). It was within 15% for six of seven faults in 4H-SiC and 78% too large for the (4,1) fault, and 31 to 52% too small in GaN, ZnO and GaAs. Other boundaries' levels weren't checked. Cells half as long again moved five narrowings by 0.02 eV (14%) on average, and more than doubled 3C-SiC's, which is polar.", "HSE06": {"perfect_gap_eV": 1.353, "narrowing_eV": 0.347, "last_filled_level": {"shift_eV": 0.309, "share_near_a_fault": 0.5, "k_in_the_plane": [0.0, 0.0]}, "first_empty_level": {"shift_eV": -0.038, "share_near_a_fault": 0.28, "k_in_the_plane": [0.0, 0.0]}}, "r2SCAN": {"perfect_gap_eV": 0.958, "narrowing_eV": 0.331, "last_filled_level": {"shift_eV": 0.293, "share_near_a_fault": 0.48, "k_in_the_plane": [0.0, 0.0]}, "first_empty_level": {"shift_eV": -0.038, "share_near_a_fault": 0.28, "k_in_the_plane": [0.0, 0.0]}}, "TASK": {"perfect_gap_eV": 1.666, "narrowing_eV": 0.435, "last_filled_level": {"shift_eV": 0.366, "share_near_a_fault": 0.53, "k_in_the_plane": [0.0, 0.0]}, "first_empty_level": {"shift_eV": -0.07, "share_near_a_fault": 0.32, "k_in_the_plane": [0.0, 0.0]}}, "agreement_on_the_narrowing": "The methods agree on the sign. They span 0.104, or 28% of their mean size."}, "at_the_fault_r2SCAN": {"energy_for_each_cell_of_the_plane_meV": 692.8, "area_of_that_cell_ang2": 22.72, "on_the_coarser_mesh_mJ_per_m2": 488, "expansion_along_the_normal_ang": 0.043, "nearest_inequivalent_atoms": [{"element": "Ga", "height_ang": -5.05, "neighbours_ang": "1 As at 2.445, 3 As at 2.453", "bader_charge_e": 0.77}, {"element": "As", "height_ang": -5.02, "neighbours_ang": "2 Ga at 2.454, 2 Ga at 2.462", "bader_charge_e": -0.77}, {"element": "As", "height_ang": -3.04, "neighbours_ang": "1 Ga at 2.445, 2 Ga at 2.450, 1 Ga at 2.457", "bader_charge_e": -0.77}, {"element": "Ga", "height_ang": -3.02, "neighbours_ang": "2 As at 2.450, 1 As at 2.463, 1 As at 2.484", "bader_charge_e": 0.76}, {"element": "As", "height_ang": -1.05, "neighbours_ang": "1 As at 2.451, 2 Ga at 2.477, 1 Ga at 2.484", "bader_charge_e": -0.53}, {"element": "Ga", "height_ang": -0.95, "neighbours_ang": "1 Ga at 2.421, 1 As at 2.457, 2 As at 2.477", "bader_charge_e": 0.54}]}, "starts_on_the_coarser_mesh_r2SCAN": [{"start": "the ideal structure", "atoms": 60, "energy_mJ_per_m2": 488, "sideways_move_from_the_ideal_ang": 0.32, "ended": "as the one given"}, {"start": "the potential's lowest", "atoms": 60, "energy_mJ_per_m2": 488, "sideways_move_from_the_ideal_ang": 0.32}, {"start": "a shake of the best", "atoms": 60, "energy_mJ_per_m2": 488, "sideways_move_from_the_ideal_ang": 0.32}], "perfect_crystal_r2SCAN": {"space_group": "F-43m (216)", "unstrained_cell_to_which_the_indices_refer": {"a_ang": 5.668, "b_ang": 5.668, "c_ang": 5.668, "alpha": 90.0, "beta": 90.0, "gamma": 90.0}, "bulk_modulus_at_fixed_shape_and_sites_GPa": 72, "unstrained_gap_eV": 0.96, "atoms": [{"element": "Ga", "neighbours_ang": "4 As at 2.454", "bader_charge_e": 0.77}, {"element": "As", "neighbours_ang": "4 Ga at 2.454", "bader_charge_e": -0.77}]}, "structure_r2SCAN": {"space_group": "Pmma (51)", "cell_ang": [[4.008, 0.0, 0.0], [0.0, 5.668, 0.0], [0.0, 0.0, 60.205]], "atoms_ang": ["Ga 2.004 2.993 0.956", "As 0.000 4.410 0.959", "Ga 0.000 0.159 2.965", "As 2.004 1.575 2.958", "Ga 2.004 2.992 4.959", "As 0.000 4.409 4.971", "Ga 0.000 0.159 6.979", "As 2.004 1.575 6.960", "Ga 2.004 2.992 8.959", "As 0.000 4.408 8.989", "Ga 0.000 0.180 10.988", "As 2.004 1.590 10.961", "Ga 2.004 2.876 13.055", "As 0.000 4.329 12.953", "As 0.000 -0.078 15.056", "Ga 2.004 1.375 14.954", "As 2.004 2.661 17.048", "Ga 0.000 4.071 17.021", "As 0.000 -0.157 19.020", "Ga 2.004 1.259 19.050", "As 2.004 2.676 21.049", "Ga 0.000 4.092 21.030", "As 0.000 -0.158 23.038", "Ga 2.004 1.259 23.050", "As 2.004 2.676 25.051", "Ga 0.000 4.093 25.045", "As 0.000 -0.159 27.051", "Ga 2.004 1.258 27.053", "As 2.004 2.676 29.056", "Ga 0.000 4.092 29.056", "As 0.000 -0.159 31.061", "Ga 2.004 1.258 31.058", "As 2.004 2.676 33.061", "Ga 0.000 4.093 33.067", "As 0.000 -0.158 35.074", "Ga 2.004 1.259 35.062", "As 2.004 2.676 37.063", "Ga 0.000 4.092 37.081", "As 0.000 -0.157 39.092", "Ga 2.004 1.259 39.062", "As 2.004 2.661 41.064", "Ga 0.000 4.071 41.091", "As 0.000 -0.078 43.056", "Ga 2.004 1.375 43.158", "Ga 2.004 2.876 45.057", "As 0.000 4.329 45.158", "Ga 0.000 0.180 47.124", "As 2.004 1.590 47.150", "Ga 2.004 2.992 49.153", "As 0.000 4.408 49.122", "Ga 0.000 0.159 51.133", "As 2.004 1.575 51.151", "Ga 2.004 2.992 53.152", "As 0.000 4.409 53.141", "Ga 0.000 0.159 55.147", "As 2.004 1.575 55.154", "Ga 2.004 2.993 57.156", "As 0.000 4.410 57.153", "Ga 0.000 0.159 59.158", "As 2.004 1.575 59.158"]}, "run_times": ["r²SCAN relaxation of the perfect crystal, in the DFT code (2 atoms): 9 s on 8 vCPUs (AMD EPYC).", "a search of a boundary's structures on the learned potential PET-MAD (60 atoms): 38 s on 16 vCPUs (AMD EPYC).", "r²SCAN relaxation of a fault, with single points of it and of the perfect crystal, in the DFT code (60 atoms): 899 s on 16 vCPUs (AMD EPYC).", "HSE06 single points on r²SCAN's structures, in the DFT code (60 atoms): 32 s on one H200.", "PBEsol search for the perfect crystal's volume, in the DFT code (2 atoms): 3 s on 8 vCPUs (AMD EPYC).", "PBEsol single points on r²SCAN's structures, in the DFT code (60 atoms): 155 s on 16 vCPUs (AMD EPYC).", "LDA search for the perfect crystal's volume, in the DFT code (2 atoms): 4 s on 8 vCPUs (AMD EPYC).", "LDA single points on r²SCAN's structures, in the DFT code (60 atoms): 154 s on 16 vCPUs (AMD EPYC).", "TASK single points on r²SCAN's structures, in the DFT code (60 atoms): 350 s on 16 vCPUs (AMD EPYC)."]}